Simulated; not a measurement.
{"formula": "Rb2HgNbBr6", "space_group": "R-3m", "property": "magnetic ground state among collinear orders", "method": {"name": "r²SCAN+rVV10", "program": "dft", "known_error": "On insulators without a U in our tests, it told rightly whether a magnet has a net moment or is an antiferromagnet in 124 of 135, missed measured ordered moments by 0.4 μB on average, and gave an order to 9 of 22 that really have none. Its competing phases and elements may have used any of our builds. Put on one zero, their energies agreed within 0.13 meV per atom in nine of ten, but about one magnetic run in fifty ended in another state."}, "notes": ["The moments are spins alone, and a site's is that within a sphere whose radius is about 0.4 of its atom's shortest bond. That holds only a third to three quarters of a 4d or 5d ion's spin.", "A label such as Nb1 counts that element's sites, in the structure's order.", "The values with spin–orbit coupling rest on a further run, with no atom moved and the spins started along c. All the others leave it out.", "Without a U, the gap in r²SCAN+rVV10 of a compound with moments on an open d shell can be several times too narrow."], "caution": "Some of these results are doubtful; see the notes after them.", "structure": {"cell": {"a": 7.367, "c": 53.195}, "sites": [["Rb", "6c", 0, 0, 0.1416], ["Rb", "6c", 0, 0, 0.3087], ["Hg", "6c", 0, 0, 0.4162], ["Nb", "3a", 0, 0, 0], ["Nb", "3b", 0, 0, 0.5], ["Br", "18h", 0.1639, 0.8361, 0.0284], ["Br", "18h", 0.1641, 0.8359, 0.4716]], "relaxed_in": "r²SCAN+rVV10", "starting_structure": "a calculated one from the Alexandria database"}, "values": {"magnetic_order": "ferromagnetic", "kind_of_order_is_decided_in_this_method": false, "net_moment_μB_per_formula_unit": 1.0, "magnetisation_T": 0.028, "site_moments_μB": {"Nb1": 0.69, "Nb2": 0.7}, "with_spin_orbit": {"sizes_of_spin_moments_μB": {"Nb": 0.7}, "net_spin_moment_μB_per_formula_unit": 1.0}, "without_it_on_the_same_k_points": {"sizes_of_spin_moments_μB": {"Nb": 0.7}, "net_spin_moment_μB_per_formula_unit": 1.0}, "list_of_orders_from_another_structure_or_filling": [{"order": "spins opposed in all of the Nb1–Nb1 pairs at 7.27 Å, half at 7.41 Å and all of the Nb1–Nb2 pairs at 9.72 Å", "energy_meV_per_magnetic_atom": -0.2}, {"order": "spins opposed in all of the Nb1–Nb1 pairs at 7.27 Å, half at 7.41 Å and half of the Nb1–Nb2 pairs at 9.72 Å", "energy_meV_per_magnetic_atom": -0.2}, {"order": "spins opposed in all of the Nb1–Nb1 pairs at 7.27 Å, half at 7.41 Å and none of the Nb1–Nb2 pairs at 9.72 Å", "energy_meV_per_magnetic_atom": -0.1}, {"order": "parallel spins", "energy_meV_per_magnetic_atom": 0}]}, "ground_state": {"method": "r²SCAN+rVV10", "program": "dft", "energy_above_hull_meV_per_atom": 113}, "notes_on_the_results": {"notes": ["By their coarse meshes of k-points, the list's energies can be several meV off.", "The runs in the list of orders had another structure, spin state or filling of the orbitals than the ground state, so their energies don't measure the coupling of its spins.", "The crystal's strongest bonds, judged by their lengths, formed layers before its relaxation, and now form a three-dimensional network.", "The magnetic order is undecided, since the lowest states are too close to rank with confidence. One of them has opposed spins and no net moment, and the values are for another. The spins lie 7.3 Å or more apart and hardly couple, so they would be paramagnetic at all but the lowest temperatures.", "No state is clearly lower than this one, of those found from 23 collinear starts. The list's distances and energies, per Nb, are from rougher runs with fewer k-points, on one structure close to the final one. With the two compared states relaxed and with the full k-points, the best other state lies 0.2 meV per Nb lower. That is so slight that parallel spins are shown by convention. In the rougher runs, an opposed order at −0.2 meV per Nb has a gap in r²SCAN+rVV10 that is 0.22 eV wider than parallel spins'. The list leaves out further states, from 0.0 up.", "Parallel spins gain 78 meV per Nb on leaving the crystal's symmetry, under which the electrons share a degenerate level's orbitals equally. That comes from filling some of those orbitals rather than others, together with the distortion, and mostly from the filling if the atoms hardly move.", "A distortion to a lower symmetry strains the crystal by up to 2.4% and shifts atoms by up to 0.10 Å, which is averaged out in the structure that is given. Before that averaging, Nb2 has 6 Br (4 at 2.57 and 2 at 2.60 Å); Nb1 has 6 Br (4 at 2.57 and 2 at 2.60 Å)."]}}